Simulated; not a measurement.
{"formula": "AgBIF4", "space_group": "C2/m", "property": "band gap", "method": {"name": "HSE06, without phonons or spin–orbit coupling, but for the values that name the coupling", "program": "dft", "known_error": "In our tests on 80 compounds of Cu or Ag, HSE06 missed the measured gap by 0.35 eV on average, and was usually too narrow."}, "notes": ["The change that spin–orbit coupling makes to the gap is from HSE06 made self-consistent with it.", "Coordinates of k are in the reciprocal axes of the conventional cell."], "values": {"band_gap_eV": 0.84, "gap_type": "indirect", "valence_top_at": "Γ", "conduction_bottom_at": "zone-boundary point k = (0, 0, 0.5)", "least_direct_gap_eV": 1.35, "least_direct_gap_at": "zone-boundary point k = (0.5, 0.5, −0.5)", "band_gap_with_spin_orbit_eV": 0.69, "least_direct_gap_with_spin_orbit_eV": 1.18}, "structure": {"cell": {"a": 10.348, "b": 7.334, "c": 6.049, "beta": 98.06}, "sites": [["Ag", "4i", 0.2203, 0, 0.1546], ["B", "4i", 0.3782, 0, 0.7553], ["I", "4i", 0.0353, 0, 0.7353], ["F", "4i", 0.3084, 0, 0.5388], ["F", "4i", 0.51, 0, 0.751], ["F", "8j", 0.1614, 0.3456, 0.1288]], "relaxed_in": "r²SCAN+rVV10", "starting_structure": "a calculated one from the Alexandria database"}, "ground_state": {"method": "r²SCAN+rVV10", "program": "dft", "energy_above_hull_meV_per_atom": 38, "band_gap_eV": 0.38, "band_gap_with_spin_orbit_eV": 0.26, "magnetic_order": "none"}, "run_times": {"this_property": ["HSE06 single point with band energies, 2 runs (14 atoms): 17 s (18 k-points, bands at 1 k-point) and 29 s (72 k-points, bands at 3 k-points) on 16 vCPUs.", "HSE06 single point (14 atoms, 72 k-points): 24 s on 16 vCPUs (Intel Xeon).", "HSE06+SOC single point with band energies (14 atoms, 18 k-points, bands at 1 k-point): 34 s on 16 vCPUs (AMD EPYC).", "Together these used 28 vCPU-minutes."]}}